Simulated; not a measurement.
{"formula": "Sc3TiPd4", "space_group": "I4/mmm", "property": "magnetic moments under pressure", "method": {"name": "r²SCAN, from cells of slightly less and more volume with the shape and atoms relaxed, at 0 K", "program": "dft", "known_error": "In our tests of r²SCAN on three strongly magnetic metals, the net moment's fall with pressure was within 12% of the measured one in two of them, but three times too small in YFe₂, and in 29 crystals whose d ln m/d ln V was 1 or more, another meta-GGA found no magnetic order in half, and typically differed by a factor of two in the rest."}, "caution": "The crystal's structure or ground state is in some doubt; see the notes after the results.", "structure": {"cell": {"a": 4.629, "c": 12.956}, "sites": [["Sc", "2a", 0, 0, 0], ["Sc", "4e", 0, 0, 0.2524], ["Ti", "2b", 0, 0, 0.5], ["Pd", "8g", 0, 0.5, 0.1191]], "relaxed_in": "r²SCAN", "starting_structure": "a calculated one from the Alexandria database"}, "values": {"log_moment_slope_with_log_volume": null, "hydrostatic_bulk_modulus_GPa": null}, "ground_state": {"method": "r²SCAN", "program": "dft", "energy_above_hull_meV_per_atom": 47, "magnetic_order": "ferromagnetic", "kind_of_order_is_decided_in_this_method": false}, "notes_on_the_results": {"notes": ["The moments end in another state, even with no strain, so the numbers that follow may be far off, and don't count as results. With 2% less and more volume (steps of 0.02 in ln V), and the shape and atoms relaxed, in the same magnetic order, the pressure changes by +2.65 and −2.42 GPa, which is a bulk modulus of 127 GPa. Each 1% of volume changes a by 0.33% and c by 0.34%. The moments are lost when squeezed, so no slope is given. From the squeezed cell to the stretched one, the integral of the spin density's size is 0.022, 0.050 and 0.069 μB per atom.", "The remaining notes are on the crystal's structure and ground state.", "The magnetic order is undecided, since the lowest states are too close to rank with confidence. DFT often gives a metal weak moments that the real one lacks, so this one's may not be real."]}, "run_times": {"this_property": ["r²SCAN relaxation in a fixed cell, 13 runs (8 atoms, 800 k-points, spin-polarised): from 15 s to 92 s (both of those: 3 steps) on 16 vCPUs, summing to 8.1 min."]}}